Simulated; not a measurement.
{"formula": "CaSnRuO6", "space_group": "P-31c", "property": "magnetic moments under pressure", "method": {"name": "r²SCAN, from cells of slightly less and more volume with the shape and atoms relaxed, at 0 K", "program": "dft", "known_error": "In our tests of r²SCAN on three strongly magnetic metals, the net moment's fall with pressure was within 12% of the measured one in two of them, but three times too small in YFe₂, and in 29 crystals whose d ln m/d ln V was 1 or more, another meta-GGA found no magnetic order in half, and typically differed by a factor of two in the rest."}, "notes": ["The values leave out spin–orbit coupling.", "The remaining notes are on the crystal's structure and ground state.", "Without a U, r²SCAN can turn an insulating oxide or halide with moments into a metal.", "The magnetic orders were compared without spin–orbit coupling, which is strong on Ru, and can change which is lowest.", "r²SCAN can give a metal moments that are too large, or that the real one lacks, and can choose the wrong order."], "caution": "The crystal's structure or ground state is in some doubt; see the notes after the results.", "values": {"log_moment_slope_with_log_volume": 0.02, "hydrostatic_bulk_modulus_GPa": 91.1}, "structure": {"cell": {"a": 5.274, "c": 9.799}, "sites": [["Ca", "2b", 0, 0, 0], ["Sn", "2c", "1/3", "2/3", 0.25], ["Ru", "2d", "2/3", "1/3", 0.25], ["O", "12i", 0.0206, 0.3776, 0.6405]], "relaxed_in": "r²SCAN", "starting_structure": "a calculated one from the Alexandria database"}, "ground_state": {"method": "r²SCAN", "program": "dft", "energy_above_hull_meV_per_atom": 107, "magnetic_order": "ferromagnetic"}, "notes_on_the_results": {"notes": ["With 2% less and more volume (steps of 0.02 in ln V), and the shape and atoms relaxed, in the same magnetic order, the pressure changes by +1.92 and −1.72 GPa, which is a bulk modulus of 91.1 GPa. Each 1% of volume changes a by 0.11% and c by 0.77%.", "The integral of the spin density's size, which is 0.23 μB per atom, changes by −0.04% when squeezed and by +0.03% when stretched, so d ln m/d ln V is 0.02. The net moment doesn't change.", "The remaining notes are on the crystal's structure and ground state.", "The Ru ions lie on a symmetry axis and, by a rough count from the net moment, may have their d level partly filled. Uniform strains that split it led to no clearly lower state, but no run started from a Jahn–Teller distortion that alternates from ion to ion. So r²SCAN could have missed a gap that needs such a distortion, or an order of the orbitals or charges."]}, "run_times": {"this_property": ["r²SCAN relaxation in a fixed cell, 5 runs (18 atoms, 500 k-points, spin-polarised): from 12 s (1 step) to 60 s (4 steps) on 16 vCPUs, summing to 2.6 min."]}}